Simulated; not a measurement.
{"formula": "YAu3Al2", "space_group": "Cmmm", "property": "optical response and colour of a metal", "method": {"name": "r²SCAN", "program": "dft", "known_error": "In our tests on 21 metals, its reflectance near 633 nm missed the measured one by 4 percentage points in the median, but by 19 to 28 in copper, TiN and AuAl₂, and in an earlier test by 38 in VN."}, "notes": ["The spectrum is that of independent particles, without local fields or spin–orbit coupling. The free electrons' damping isn't calculated, but taken as 0.1 eV. The transitions between bands are smeared by 0.1 eV, and their lifetimes, which would smooth peaks and dips, are left out.", "A reflectance is a flat surface's at normal incidence, and the colour is that of its mirror reflection in daylight. They and ε are means over polarisations. The film is free-standing and has that mean ε, and the sunlight is AM1.5G. The sphere is far smaller than the wavelength, and a value for a range is a mean over photon energy. The dip is the lowest clear local minimum from 390 to 750 nm, and its place is only rough.", "r²SCAN puts the filled d bands of Au too high, so any transitions from them begin too low, in a true metal by some tenths of an eV.", "The lowest plasmon is taken as the first energy at which ε₁ rises through zero with an ε₂ under 2, or under 5 if that zero is sharp. The strongest peak of energy loss can lie far higher. Over 8 eV ε₁ often grazes zero, so the plasmon can be many eV wide, and another zero could have counted. Its energy hasn't been tested against measurement."], "structure": {"cell": {"a": 5.344, "b": 9.527, "c": 4.428}, "sites": [["Y", "2a", 0, 0, 0], ["Au", "2c", 0.5, 0, 0.5], ["Au", "4i", 0, 0.3174, 0], ["Al", "4f", 0.25, 0.25, 0.5]], "relaxed_in": "r²SCAN", "starting_structure": "a guess, made by putting other elements into a known structure and scaling its cell"}, "values": {"unscreened_plasma_energy_of_free_electrons_eV": 5.71, "least_unscreened_plasma_energy_over_polarisations_eV": 5.34, "polarisation_of_plasmon_and_onset": "none, as they are those of the mean ε", "lowest_plasmon_eV": 12.4, "interband_onset_eV": null, "reflectance_percent": {"450 nm": 51, "550 nm": 48, "633 nm": 51, "650 nm": 52}, "permittivity_at_633_nm": {"ε1": -2.2, "ε2": 14}, "dip_in_reflectance": {"wavelength_nm": 510, "reflectance_percent": 46}, "interband_ε2": {"0.5 eV": 59, "0.75 eV": 38, "1 eV": 19, "1.25 eV": 13, "1.5 eV": 13, "2 eV": 14, "3 eV": 14, "5 eV": 6.9}, "plasmonic_quality_−ε1/ε2_at_633_nm": 0.15, "colour_CIELAB": {"L*": 75, "a*": 4, "b*": -2, "C*": 5}, "sunlight_absorbed_by_an_opaque_piece_percent": 39, "daylight_through_a_10_nm_film_percent": 31, "width_of_hyperbolic_range_eV": 0.0, "absorption_of_a_small_sphere_in_water_um2_per_um3": {"400 to 700 nm": 17, "700 to 1350 nm": 7.0}, "mean_interband_ε2_from_800_to_2500_nm": 26}, "ground_state": {"method": "r²SCAN", "program": "dft", "energy_above_hull_meV_per_atom": 43, "magnetic_order": "none"}, "notes_on_the_results": {"notes": ["The free electrons' plasma energy is 5.71 eV (5.8 along a, 5.3 along b and 5.9 along c). The mean ε₁ first rises through zero at 2.29 eV, but with an ε₂ of 13 that is too damped to count as a plasmon. The lowest zero that is sharp, or has little loss, is the plasmon at 12.40 eV.", "Up to 8 eV, the mean ε₂ of the transitions between bands has a local peak of 16 at 2.7 eV. It is already over 1 at 0.3 eV, the lowest energy that is looked at, so no onset is given. A clear window, in which it stays under 1 just above the plasmon, is looked for only where the plasmon lies under 5 eV.", "At 633 nm, depending on the polarisation, it reflects 47% along a, 54% along b and 53% along c, a contrast of 7 points.", "The absorption of a small sphere of it in water has no strong, clear peak between 0.5 and 5 eV, but rises to 76 μm² per μm³ by 5 eV. The sphere's plasmon needs ε₁ near −3.5 and a small ε₂.", "From 2.15 eV to 2.37 eV, ε₁ is negative for one polarisation and positive for another, and that is the widest of several such stretches. But to count as hyperbolic it has to be larger in size than ε₂ in both, and no such range is 0.05 eV wide. Within that stretch it comes nearest at 2.29 eV, where ε is −0.10 + 12i along a, −1.3 + 14i along b and 1.3 + 14i along c."]}, "run_times": {"this_property": ["r²SCAN single point with independent-particle optics (6 atoms, 504 k-points, 252-point k-mesh for the optics, 77 bands, k·p interpolation between the k-points): 49 s on 4 vCPUs (AMD EPYC)."]}}